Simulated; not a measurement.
{"formula": "CaCo", "space_group": "R-3m", "property": "magnetic ground state among collinear orders", "method": {"name": "r²SCAN+rVV10", "program": "dft", "known_error": "On metals of V to Ni other than oxides and halides in our tests, it told rightly whether a magnet has a net moment or is an antiferromagnet in 82 of 96, made strong magnets' net moments 14% too large on average, and gave moments to 13 of 22 that have no magnetic order. Its competing phases and elements may have used any of our builds. Put on one zero, their energies agreed within 0.13 meV per atom in nine of ten, but about one magnetic run in fifty ended in another state."}, "notes": ["The moments are spins alone, and a site's is that within a sphere whose radius is about 0.4 of its atom's shortest bond.", "r²SCAN puts the magnetic metals Cr, Fe and Co too low in energy beside many of their compounds, so one that has been made can seem unstable, most of all where that element is among its competing phases.", "Plain r²SCAN's moments in the antiferromagnetic metals that we tested were about right where the measured ones are large, but 1 to 2 μB too high where those are about 2 μB or less. Plain r²SCAN also gives moments, small or large, to many metals that have no magnetic order."], "caution": "Some of these results are doubtful; see the notes after them.", "structure": {"cell": {"a": 3.866, "c": 22.974}, "sites": [["Ca", "6c", 0, 0, 0.0879], ["Co", "6c", 0, 0, 0.333]], "relaxed_in": "r²SCAN+rVV10", "starting_structure": "a calculated one from the Alexandria database"}, "values": {"magnetic_order": "antiferromagnetic", "kind_of_order_is_decided_in_this_method": true, "net_moment_μB_per_formula_unit": 0.0, "site_moments_μB": {"Ca": [0.09, -0.09], "Co": [1.63, -1.63]}, "list_of_orders": [{"order": "the ground state's order (spins opposed in none of the Co–Co pairs at 2.26 Å, none at 4.51 Å and all at 7.52 Å)", "energy_meV_per_magnetic_atom": -3.6}, {"order": "parallel spins", "energy_meV_per_magnetic_atom": 0}, {"order": "spins opposed in 1/3 of the Co–Co pairs at 2.26 Å, all at 4.51 Å and none at 7.52 Å", "energy_meV_per_magnetic_atom": 169}, {"order": "spins opposed in 1/3 of the Co–Co pairs at 2.26 Å, all at 4.51 Å and all at 7.52 Å", "energy_meV_per_magnetic_atom": 170}, {"order": "spins opposed in all of the Co–Co pairs at 2.26 Å, all at 4.51 Å and all at 7.52 Å (0.5 μB on Co)", "energy_meV_per_magnetic_atom": 368}]}, "ground_state": {"method": "r²SCAN+rVV10", "program": "dft", "energy_above_hull_meV_per_atom": 114}, "notes_on_the_results": {"notes": ["By their coarse meshes of k-points, the list's energies can be several meV off.", "Spins are parallel out to 6.70 Å, and opposed in all of the Co–Co pairs at 7.67 Å and in none at 7.73 Å. The spins form alternating (001) layers, 7.7 Å apart.", "This is the lowest state found from ten collinear starts. The list's distances and energies, per Co, are from rougher runs with fewer k-points, on the structure relaxed from parallel spins. With the two compared states relaxed and with the full k-points, this state lies 14.9 meV per Co below parallel spins. The list leaves out further states, from +181 up.", "This order ends lower than in the list, after a relaxation that strains the crystal by up to 2.9%."]}}